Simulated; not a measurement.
{"series": "Single H atoms in oxygen vacancies in amorphous In–Zn oxide (In:Zn = 1:2)", "what_changes": "the site, named by the metals about the O that was taken out", "about": "These values are gathered from the members' own records, and the series may have further members that aren't given here. A pair of members is compared in the methods that have both. The methods disagree on it if two put it in opposite orders, each by more than any stated margin, and it's otherwise too close to tell if one is within that margin. Signs are counted likewise. A percentage is null where the mean size is within the margin. Agreement between methods doesn't show that they're right.", "quantities": [{"quantity": "the level (+1/−1) from the conduction edge, in eV"}, {"quantity": "the level (+1/−1) from the conduction edge once each charge has made the most downhill of its lowest few hops, if any, in eV"}, {"quantity": "the formation energy at charge +1, in eV"}, {"quantity": "the formation energy at charge −1, in eV"}, {"quantity": "the energy of filling the same site's vacancy from H₂, from charge 0 to +1, for each H and with electrons at the conduction edge, in eV"}, {"quantity": "the energy of filling the same site's vacancy from H₂, from charge +2 to +1, for each H and with electrons at the conduction edge, in eV"}, {"quantity": "the barrier of the lowest hop found at charge +1 (from H on metal to a hydroxyl), in eV", "methods_and_checks": ["Plane-wave PAW DFT, in periodic amorphous cells of about 72 metal atoms that a learned potential quenched and r²SCAN relaxed. r²SCAN found the structures, and the hybrids are single points there. DD-PBE0 has 1/ε∞ of exact exchange, and HISS is a double range-separated hybrid. \"HSE06, relaxed\" is no single point, but has each structure converged again in HSE06. At each charge DFT relaxed starting structures about the site, and for a full shell that stayed there a learned potential proposed more. The lowest form at the site was taken, which needn't be the lowest in the cell. Where hops were searched, it then settled, step by step, into any lower minimum that it reaches with its electrons kept, either over less than 0.2 eV or, if that minimum is no hop away, by a way no higher than its lowest hop. Values are for the settled form unless they say otherwise. Only forms with the H on metal were searched, and a hydroxyl beside trapped electrons may lie lower. Further electrons count as the defect's if a metal within 4.2 Å of the H has a good share of them, so their trap may be a new bond beside it. Some starts at −1 moved metals or an O by 1 to 3 Å to make room for one, and how fast such a form arises is unknown. The learned potential followed up only the first round of those starts, and only where that gave a new or lower form. A hop moves an O or H by over 1.5 Å to another site, or changes what an H is bonded to. It keeps any trapped electrons at every minimum and saddle on its way, and in r²SCAN has a barrier back of at least 0.15 eV. Its barrier is r²SCAN's highest saddle over the start, with no zero-point energy or correction for images. Where it has several, those within 0.1 eV of that one were tested too, and some lower ones, as where its prefactor is large. Its rate adds the waiting time over any of them that lengthens the wait by a quarter or more in some method. An untested one may still be the slowest. A rate is along that one way, and counts no time in any minimum but the start. A hop's end may fall further. A single hop may be undone, so these aren't the activation energies of diffusion. A hop is a site's lowest of its sort in r²SCAN, even where the defect would sooner ionise. A site has no value where none of that sort was converged, and may have none where its search suggests a lower one, so those that have one needn't be typical. Nor has it one in a method in which the hop is shallow, with a filled level at its start or a counted saddle over the conduction edge or within 0.3 eV of it. Against the RPA at the same structures, 36 barriers of defects with H were on average 12% lower in r²SCAN, and 7 to 8% in HSE06 and DD-PBE0, while HISS's scattered by 12%. For 24 of bare vacancies, the root mean square difference was 5% in HSE06 and DD-PBE0, 10% in r²SCAN and 14% in HISS. Converged again in cells eight times as large, in r²SCAN at the lower cutoff, 61 barriers moved by 0.10 eV (root mean square; 12% of their mean), and most where the defect rearranges the film widely. Nine more had saddles whose filled level lay over r²SCAN's conduction edge or within 0.3 eV of it, and at least four of those ionised. Even with their electrons kept at the defect, the nine fell by 25% on average (17% in HSE06 at those structures), and two by over 75%. We found no measured barrier or rate that is known to be this defect's, so these values are unchecked. Models of films' anneals and transistors' drift that were built on like calculations have missed their tests against measurements."], "members": [{"member": "cell 1, site 143 (In2Zn2)", "HSE06": 1.35, "DD-PBE0": 1.37, "HISS": 1.62, "HSE06, relaxed": 1.35}, {"member": "cell 1, site 154 (In2Zn2)", "r²SCAN": 1.31, "HSE06": 1.34, "DD-PBE0": 1.36, "HISS": 1.65, "HSE06, relaxed": 1.35}, {"member": "cell 1, site 98 (In4)", "r²SCAN": 1.32, "HSE06": 1.36, "DD-PBE0": 1.37, "HISS": 1.56, "HSE06, relaxed": 1.36}, {"member": "cell 2, site 115 (In3Zn)", "note": "In r²SCAN it would probably ionise first.", "r²SCAN": 2.45, "HSE06": 2.49, "DD-PBE0": 2.5, "HISS": 2.68, "HSE06, relaxed": 2.48}, {"member": "cell 2, site 94 (InZn3)", "r²SCAN": 1.27, "HSE06": 1.37, "DD-PBE0": 1.38, "HISS": 1.71, "HSE06, relaxed": 1.37}, {"member": "cell 2, site 96 (InZn2)", "note": "Its defect led to a lower form of the cell.", "r²SCAN": 0.87, "DD-PBE0": 0.87, "HISS": 1.02}, {"member": "cell 3, site 136 (In2Zn2)", "r²SCAN": 1.35, "HSE06": 1.35, "DD-PBE0": 1.35, "HISS": 1.48, "HSE06, relaxed": 1.34}, {"member": "cell 3, site 80 (Zn4)", "r²SCAN": 1.24, "HSE06": 1.26, "DD-PBE0": 1.27, "HISS": 1.51, "HSE06, relaxed": 1.26}, {"member": "cell 3, site 97 (In2Zn2)", "note": "Its defect led to a lower form of the cell.", "r²SCAN": 1.52, "HSE06": 1.69, "DD-PBE0": 1.69, "HISS": 1.88}, {"member": "cell 4, site 102 (Zn5)", "r²SCAN": 0.98, "HSE06": 0.98, "DD-PBE0": 1.0, "HISS": 1.18, "HSE06, relaxed": 0.99}, {"member": "cell 4, site 141 (InZn3)", "r²SCAN": 1.11, "HSE06": 1.2, "DD-PBE0": 1.21, "HISS": 1.36, "HSE06, relaxed": 1.2}, {"member": "cell 4, site 146 (In2Zn)", "HSE06": 1.0, "DD-PBE0": 1.01, "HISS": 1.21, "HSE06, relaxed": 1.0}, {"member": "cell 5, site 111 (InZn3)", "r²SCAN": 0.88, "HSE06": 0.88, "DD-PBE0": 0.89, "HISS": 1.07, "HSE06, relaxed": 0.89}, {"member": "cell 5, site 127 (Zn4)", "r²SCAN": 1.17, "DD-PBE0": 1.3, "HISS": 1.57}, {"member": "cell 5, site 74 (InZn3)"}, {"member": "cell 6, site 117 (In2Zn2)", "r²SCAN": 1.3, "HSE06": 1.3, "DD-PBE0": 1.31, "HISS": 1.47, "HSE06, relaxed": 1.31}, {"member": "cell 6, site 130 (Zn3)", "r²SCAN": 0.82, "HSE06": 0.89, "DD-PBE0": 0.9, "HSE06, relaxed": 0.9}, {"member": "cell 6, site 146 (In2Zn2)", "r²SCAN": 1.45, "HSE06": 1.51, "DD-PBE0": 1.52, "HISS": 1.7, "HSE06, relaxed": 1.51}, {"member": "cell 7, site 103 (In3Zn2)", "r²SCAN": 2.45, "HSE06": 2.54, "DD-PBE0": 2.56, "HISS": 2.9, "HSE06, relaxed": 2.54}, {"member": "cell 7, site 108 (Zn4)", "r²SCAN": 0.98, "DD-PBE0": 1.11, "HISS": 1.42}, {"member": "cell 7, site 140 (InZn3)", "note": "Its defect led to a lower form of the cell.", "r²SCAN": 1.19, "HSE06": 1.25, "DD-PBE0": 1.26, "HSE06, relaxed": 1.25}]}, {"quantity": "the barrier of the lowest hop found at charge +1 (H moves among the metals), in eV", "methods_and_checks": ["Plane-wave PAW DFT, in periodic amorphous cells of about 72 metal atoms that a learned potential quenched and r²SCAN relaxed. r²SCAN found the structures, and the hybrids are single points there. DD-PBE0 has 1/ε∞ of exact exchange, and HISS is a double range-separated hybrid. \"HSE06, relaxed\" is no single point, but has each structure converged again in HSE06. At each charge DFT relaxed starting structures about the site, and for a full shell that stayed there a learned potential proposed more. The lowest form at the site was taken, which needn't be the lowest in the cell. Where hops were searched, it then settled, step by step, into any lower minimum that it reaches with its electrons kept, either over less than 0.2 eV or, if that minimum is no hop away, by a way no higher than its lowest hop. Values are for the settled form unless they say otherwise. Only forms with the H on metal were searched, and a hydroxyl beside trapped electrons may lie lower. Further electrons count as the defect's if a metal within 4.2 Å of the H has a good share of them, so their trap may be a new bond beside it. Some starts at −1 moved metals or an O by 1 to 3 Å to make room for one, and how fast such a form arises is unknown. The learned potential followed up only the first round of those starts, and only where that gave a new or lower form. A hop moves an O or H by over 1.5 Å to another site, or changes what an H is bonded to. It keeps any trapped electrons at every minimum and saddle on its way, and in r²SCAN has a barrier back of at least 0.15 eV. Its barrier is r²SCAN's highest saddle over the start, with no zero-point energy or correction for images. Where it has several, those within 0.1 eV of that one were tested too, and some lower ones, as where its prefactor is large. Its rate adds the waiting time over any of them that lengthens the wait by a quarter or more in some method. An untested one may still be the slowest. A rate is along that one way, and counts no time in any minimum but the start. A hop's end may fall further. A single hop may be undone, so these aren't the activation energies of diffusion. A hop is a site's lowest of its sort in r²SCAN, even where the defect would sooner ionise. A site has no value where none of that sort was converged, and may have none where its search suggests a lower one, so those that have one needn't be typical. Nor has it one in a method in which the hop is shallow, with a filled level at its start or a counted saddle over the conduction edge or within 0.3 eV of it. Against the RPA at the same structures, 36 barriers of defects with H were on average 12% lower in r²SCAN, and 7 to 8% in HSE06 and DD-PBE0, while HISS's scattered by 12%. For 24 of bare vacancies, the root mean square difference was 5% in HSE06 and DD-PBE0, 10% in r²SCAN and 14% in HISS. Converged again in cells eight times as large, in r²SCAN at the lower cutoff, 61 barriers moved by 0.10 eV (root mean square; 12% of their mean), and most where the defect rearranges the film widely. Nine more had saddles whose filled level lay over r²SCAN's conduction edge or within 0.3 eV of it, and at least four of those ionised. Even with their electrons kept at the defect, the nine fell by 25% on average (17% in HSE06 at those structures), and two by over 75%. We found no measured barrier or rate that is known to be this defect's, so these values are unchecked. Models of films' anneals and transistors' drift that were built on like calculations have missed their tests against measurements."], "members": [{"member": "cell 1, site 143 (In2Zn2)", "r²SCAN": 1.88, "HSE06": 1.89, "DD-PBE0": 1.89, "HISS": 1.89, "HSE06, relaxed": 1.89}, {"member": "cell 1, site 154 (In2Zn2)", "r²SCAN": 2.03, "HSE06": 2.11, "DD-PBE0": 2.12, "HISS": 2.33, "HSE06, relaxed": 2.11}, {"member": "cell 1, site 98 (In4)", "r²SCAN": 2.7, "HSE06": 2.8, "DD-PBE0": 2.81, "HISS": 3.11, "HSE06, relaxed": 2.79}, {"member": "cell 2, site 115 (In3Zn)", "note": "In r²SCAN it would probably ionise first.", "r²SCAN": 1.85, "HSE06": 1.83, "DD-PBE0": 1.84, "HISS": 1.9, "HSE06, relaxed": 1.83}, {"member": "cell 2, site 94 (InZn3)", "r²SCAN": 1.88, "HSE06": 2.02, "DD-PBE0": 2.03, "HISS": 2.26, "HSE06, relaxed": 2.01}, {"member": "cell 2, site 96 (InZn2)", "note": "Its defect led to a lower form of the cell.", "r²SCAN": 0.52, "HSE06": 0.47, "DD-PBE0": 0.46, "HISS": 0.42, "HSE06, relaxed": 0.47}, {"member": "cell 3, site 136 (In2Zn2)", "r²SCAN": 1.9, "HSE06": 1.93, "DD-PBE0": 1.93, "HISS": 2.08, "HSE06, relaxed": 1.92}, {"member": "cell 3, site 80 (Zn4)", "r²SCAN": 1.19, "HSE06": 1.18, "DD-PBE0": 1.19, "HISS": 1.26, "HSE06, relaxed": 1.18}, {"member": "cell 3, site 97 (In2Zn2)", "note": "Its defect led to a lower form of the cell.", "r²SCAN": 0.29, "HSE06": 0.38, "DD-PBE0": 0.37, "HISS": 0.35, "HSE06, relaxed": 0.37}, {"member": "cell 4, site 102 (Zn5)", "r²SCAN": 0.97, "HSE06": 0.89, "DD-PBE0": 0.9, "HISS": 0.69, "HSE06, relaxed": 0.91}, {"member": "cell 4, site 141 (InZn3)", "r²SCAN": 1.04, "HSE06": 1.06, "DD-PBE0": 1.06, "HSE06, relaxed": 1.06}, {"member": "cell 5, site 111 (InZn3)", "r²SCAN": 2.3, "HSE06": 2.32, "DD-PBE0": 2.32, "HISS": 2.38, "HSE06, relaxed": 2.32}, {"member": "cell 5, site 127 (Zn4)", "r²SCAN": 1.93, "HSE06": 2.06, "DD-PBE0": 2.06, "HISS": 2.16, "HSE06, relaxed": 2.06}, {"member": "cell 5, site 74 (InZn3)"}, {"member": "cell 6, site 117 (In2Zn2)", "r²SCAN": 1.52, "HSE06": 1.62, "DD-PBE0": 1.63, "HISS": 1.74, "HSE06, relaxed": 1.64}, {"member": "cell 6, site 130 (Zn3)", "r²SCAN": 1.72, "HSE06": 1.76, "DD-PBE0": 1.77, "HISS": 1.83, "HSE06, relaxed": 1.77}, {"member": "cell 7, site 103 (In3Zn2)", "r²SCAN": 1.21, "HSE06": 1.26, "DD-PBE0": 1.26, "HISS": 1.39, "HSE06, relaxed": 1.25}, {"member": "cell 7, site 108 (Zn4)", "r²SCAN": 2.92, "HSE06": 2.99, "DD-PBE0": 2.99, "HISS": 3.06, "HSE06, relaxed": 2.99}, {"member": "cell 7, site 140 (InZn3)", "note": "Its defect led to a lower form of the cell.", "r²SCAN": 1.32, "HSE06": 1.31, "DD-PBE0": 1.31, "HISS": 1.43, "HSE06, relaxed": 1.3}]}]}